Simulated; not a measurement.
{"formula": "ErPO4", "space_group": "I4_1/amd", "property": "the optical frequencies, with the atoms that move in each", "method": {"name": "lattice dynamics at Γ, starting from the crystal as relaxed in MS2", "program": "VASP 6.6.1", "run_in": "MS2", "as_run": ["VASP calculated the vibrations at Γ from displacements in MS2, for the relaxed crystal."], "in_general": "The harmonic frequencies at the zone centre of the primitive cell are calculated in the ground state's own method and magnetic order, for a metal or an insulator. They leave out the longitudinal shift, anharmonicity and the rest of the zone, so they can't show that a crystal is stable. Against 15 or more crystals' measurements, r²SCAN's and HSE06's highest frequency was typically 2 or 3% off, more if soft. Our DFT code gives the force constants, or VASP the forces on displaced atoms, from which our own scripts take them. The scripts impose the crystal's symmetry and the acoustic sum rule, and find the modes.", "caveats": ["Our PAW files hold the 4f electrons of Er in the core, as those of a trivalent ion, so its 4f moments and levels are left out unless a method treats that shell by name."]}, "notes": ["VASP calculated the vibrations at Γ from displacements in MS2, for the relaxed crystal."], "structure": {"origin_choice": 2, "cell": {"a": 6.828, "c": 5.949}, "sites": [["Er", "4a", 0, 0.75, 0.125], ["P", "4b", 0, 0.25, 0.375], ["O", "16h", 0, 0.0741, 0.2131]], "relaxed_in": "MS2", "starting_structure": "a measured one from the Crystallography Open Database"}, "values": {"lowest_optical_vibration_at_Γ_in_cm⁻¹": 115, "highest_vibration_at_Γ_without_the_longitudinal_shift_in_cm⁻¹": 1058}, "notes_on_the_results": {"notes": ["Optical vibrations at Γ in cm⁻¹, each with the element that has the largest share of its kinetic energy: 115 (100% O), 130 (×2, 81% Er), 138 (95% Er), 179 (×2, 77% O), 190 (×2, 48% O), 233 (100% O), 260 (55% O), 285 (×2, 73% O), 301 (67% O), 320 (100% O), 330 (×2, 97% O), 409 (100% O), 475 (100% O), 505 (×2, 72% O), 553 (100% O), 566 (×2, 79% O), 619 (65% O), 643 (70% O), 980 (100% O), 985 (×2, 59% O), 993 (100% O), 1015 (×2, 59% O), 1056 (55% O), 1058 (61% O). In a polar crystal these are the transverse frequencies.", "Each element's frequency in cm⁻¹, if one of its atoms moved in every primitive cell, all in step, with the other atoms held, as a root mean square over sites and directions: Er 148, P 732 and O 591. The root mean square of all the frequencies at Γ, with the three acoustic ones as zero, is 571 cm⁻¹."]}, "run_times": {"this_calculation": ["VASP, MS2 forces in one displaced cell for Γ phonons, 8 runs (12 atoms, 4×4×4 k-mesh): 52 to 82 s each on 16 vCPUs, summing to 8.5 min."]}}